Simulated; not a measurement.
{"property": "formation energy and charge levels of a defect in a 2D semiconductor or insulator", "host": "monolayer SnO (litharge type)", "formula": "SnO", "defect": "an adatom of K", "symbol": "K_ad", "series": ["Adatoms on monolayer SnO, with what is put in changing", "Monolayers with K as an adatom, with the host changing"], "method": "Plane-wave PAW DFT in our DFT code, on a free-standing monolayer that repeats only in its plane, with no symmetry and no vibrations. r²SCAN+rVV10 made 85 rough relaxations in a cell of 64 sites at one k-point, from different sites, remade bonds, random moves and net spins, and from the lowest neutral shapes among 120 relaxations in a learned potential. The search had no starts from the learned potential PET-MAD. In 3,051 other cases its starts gave a neutral form over 0.1 eV (4% of a typical gap) below the other first starts' in 1.0%, and such a form of another defect in 2.4%. That test covered only neutral states. r²SCAN+rVV10 relaxed the lowest few at each charge in the main cell of 100 sites at Γ, and HSE06, which has no dispersion here, relaxed the lowest few of those, and each charge's shape at the next. r²SCAN+rVV10 also tried HSE06's lowest. rev-vdW-DF2 relaxed only r²SCAN+rVV10's lowest, or failing that HSE06's. Each of these three functionals has its own lattice, which is held. Forces were brought under 0.025 eV/Å. The charges from −2 to +2 were tried. The screened hybrid is a single point on HSE06's structure. It is r²SCAN with a share of exact exchange that follows the sheet's calculated screening, from 21% at short range to 100% at long range. Spin–orbit coupling is only in the values that name it, which are single points with any moment along the normal. Each listed charge's lowest state in the main cell was tested by our DFT code's search for lower electronic states. A charged cell is corrected to a lone defect by our own form of the dielectric-slab correction (after Komsa and others, Phys. Rev. X 4, 031044), with r²SCAN+rVV10's static polarisabilities and the far atoms' potentials.", "lab_check_and_known_error": "This kind missed its lab check for levels, sites and ionisation energies, and passed it for the type of doping. The levels were measured by tunnelling in Mo and W dichalcogenides on substrates, while these sheets are free, and are themselves uncertain by 0.1 to 0.35 eV. With spin–orbit shifts added, HSE06's one-electron levels missed 21 measured depths by 0.30 eV on average (14% of the gap, against a mark of 10%), mostly by being shallower, and ordered 87% of clearly different pairs rightly. Its charge transition levels missed 12 by 0.29 eV (15%), the screened hybrid's by 0.27 (14%), and both ordered only 55% rightly. HSE06 had the measured type of doping in 24 of 26 cases, and the site, shape or spin in 10 of 14, some of them measured on thicker crystals, and two hosts' ionisation energies missed by 3% on average. Before doubtful measurements were set aside those were 25 of 29, 10 of 15 and, for three hosts, 6%. No formation energy was checked against a measurement. In r²SCAN+rVV10, and mostly in Mo and W dichalcogenides, a cell about twice as large moved formation energies and levels by 0.02 eV on average (under 1% of the mean energy or gap), though a shallow carrier's can move by 0.2. In that functional VASP repeated 49 formation energies to 0.02 eV on average (0.7% of their mean size), and 99 levels to under 0.01 eV (0.3% of the gap). In 59 cases from across this kind, a search with three times the starts found an HSE06 state that was over 0.1 eV lower (4% of a typical gap) at 10 of 195 charges, by up to 0.85 eV, though at none in a Mo or W dichalcogenide.", "definitions": "A defect counts as named while its guests stay near their sites and no other atom leaves its own by most of a bond. Other defects of the same atoms, such as swaps, weren't searched in full. Charge transition levels are thermodynamic, between the lowest shapes and spins found at each charge, and include the weakly screened energy of charging a sheet in vacuum. Of the band gaps, only the screened hybrid's and G₀W₀'s have that energy too, so a level just beyond another method's edge (a negative depth) can be inside a free sheet's gap. The screened hybrid's depths can be a few tenths of an eV too large, as its gap is mostly wider than G₀W₀'s and lacks spin–orbit coupling. A substrate or a dielectric would narrow the gap, and make donors and acceptors shallower. A carrier spreads over the cell if its mean weight on the outer half of the atoms is over 60% of that on all. A charge that is only such a carrier isn't counted, and a method that doesn't hold a charge has no value for its levels. A defect that is positive at mid-gap acts as a donor, and one that is negative as an acceptor, while a neutral one may still be a deep trap. There two charges are given where a level lies within 0.1 eV, and a neutral defect's spread carrier counts as given up. The screening length is 2π times the in-plane polarisability. One-electron levels are Kohn–Sham eigenvalues above that method's valence band, aligned by the far atoms with no charge correction. They're among the ten bands on either side of the last filled one, less those that spread over the cell. Without spin or spin–orbit coupling each holds two electrons. HSE06's solid reservoirs have r²SCAN+rVV10's cells, which are scaled to its own minimum unless they hold layers, chains or molecules. In a limit that is rich in one of the host's elements, the monolayer sets the other's, and no further compound is considered. A method in which the monolayer is unstable against its elements has no such limits. Heights count from the bent sheet, and nearest atoms are in Å from the defect's middle, with z along the normal. Moments are Hirshfeld's. A small v is a vacancy.", "notes": ["The defects' structures include a slight distortion of the whole sheet.", "K_ad(0) is counted, in r²SCAN+rVV10 and the runs that start from it, with another shape. There: One O lies 0.79 Å along the normal and 0.57 Å sideways from a site of O, with 3 Sn at 2.10 and 2.12 (×2) Å. From it, that site's other neighbours are 4 O at 2.60 (×2), 2.91 and 2.94 Å and 1 Sn at 3.11 Å. One K lies 2.69 Å beyond the sheet's outer plane of atoms, in line with a site of Sn on the sheet's far side along the normal, with 4 Sn at 3.67, 3.70, 3.72 and 3.82 Å. The sheet bends by 0.2 Å across the cell.", "K_ad(-1) is counted, in r²SCAN+rVV10 and the runs that start from it, with another shape. There: One O lies 0.90 Å along the normal and 0.82 Å sideways from a site of O, with 3 Sn at 2.08 (×2) and 2.20 Å. From it, that site's other neighbours are 4 O at 2.56 (×2), 2.98 and 3.00 Å and 1 Sn at 3.20 Å. One K lies 2.42 Å beyond the sheet's outer plane of atoms, in a hollow, with 4 Sn at 3.51, 3.53, 3.66 and 3.76 Å. Of the host's atoms, these have drawn together: Sn–Sn from 3.76 to 3.06 Å. Of the host's atoms, these have drawn apart: O–Sn from 2.21 to 2.88 Å and O–Sn from 2.21 to 2.91 Å. The sheet bends by 0.3 Å across the cell.", "At the charge +2, r²SCAN+rVV10 didn't hold a further hole at the defect.", "In HSE06 the level to the charge -2 lies well inside the conduction band, and isn't listed."], "host_values": {"lattice_constants_Å": {"HSE06": [3.778], "r²SCAN+rVV10": [3.755], "rev-vdW-DF2": [3.815]}, "bonds_in_HSE06_Å": {"Sn–O": [2.22]}, "band_gap_eV": {"HSE06": 3.99, "screened hybrid": 5.62, "r²SCAN+rVV10": 3.42, "rev-vdW-DF2": 3.05, "r²SCAN+rVV10 with spin–orbit coupling": 3.41, "G₀W₀ from r²SCAN, on HSE06's structure": 5.5}, "valence_band_from_the_vacuum_eV": {"HSE06": -6.1, "screened hybrid": -7.05, "r²SCAN+rVV10": -5.85, "rev-vdW-DF2": -5.58, "r²SCAN+rVV10 with spin–orbit coupling": -5.86}, "static_screening_length_in_r²SCAN+rVV10_Å": 35.6, "carriers_trapped_by_the_perfect_sheet": {"about": "In the same cells and methods, the sheet with no defect was searched for a pair of holes or of electrons that traps itself, from joined atoms and broken bonds, and in HSE06 for a single carrier, from a few distortions. A positive depth means that they are lower trapped than in the band, and a negative one that the state is metastable. No barrier to trapping was calculated, and none of this was checked against a measurement.", "states": [{"carriers": "an electron", "structure_in_HSE06": "Of the host's atoms, these have drawn apart: O–Sn from 2.22 to 3.40 Å (×2). The sheet bends by 0.2 Å across the cell. The largest moment is 0.62 μB, on Sn.", "transition": "(0/-1)", "below_the_conduction_band_eV": {"HSE06": 0.28, "screened hybrid": 0.99}}, {"carriers": "two electrons", "structure_in_HSE06": "Of the host's atoms, these have drawn together: Sn–Sn from 3.78 to 2.96 Å. Of the host's atoms, these have drawn apart: O–Sn from 2.22 to 3.37 Å (×2) and O–Sn from 2.22 to 3.41 Å (×2). The sheet bends by 0.2 Å across the cell.", "transition": "(0/-2)", "below_the_conduction_band_eV": {"HSE06": 0.14, "screened hybrid": 0.84, "r²SCAN+rVV10": -0.21}}, {"carriers": "a hole", "structure_in_HSE06": "No bond is made or broken. The largest moment is 0.52 μB, on Sn.", "transition": "(+1/0)", "above_the_valence_band_eV": {"HSE06": 0.01, "screened hybrid": 0.78}}, {"carriers": "two holes", "structure_in_HSE06": "One O lies 0.25 Å from the sheet's middle plane, with 1 O at 1.45 Å and 2 Sn at 2.18 and 2.20 Å. A site of O is empty, and around it Sn–Sn is 3.74, 3.85, 3.89, 4.02, 4.16 and 4.33 Å, against 3.54 and 3.78 Å in the perfect sheet. Of the host's atoms, these have drawn apart: O–Sn from 2.22 to 2.68 Å and O–Sn from 2.22 to 2.90 Å. The sheet bends by 0.3 Å across the cell.", "transition": "(+2/0)", "above_the_valence_band_eV": {"HSE06": -1.02, "screened hybrid": -0.39, "r²SCAN+rVV10": -1.55}}]}, "formation_energy_eV_per_formula_unit": {"HSE06": -2.35, "r²SCAN+rVV10": -2.63, "rev-vdW-DF2": -2.62}}, "formation_energy_when_neutral_eV": {"caution": "Some of these results are doubtful; see the notes after them.", "from bcc K": {"HSE06": 0.3, "r²SCAN+rVV10": 0.19, "rev-vdW-DF2": 0.38}, "notes_on_the_results": {"caution": ["At the charge 0, r²SCAN+rVV10 has another shape or spin than HSE06, and rev-vdW-DF2 starts from that."]}}, "energy_released_as_the_free_neutral_atom_joins_the_sheet_eV": {"HSE06": 0.54, "r²SCAN+rVV10": 0.73, "rev-vdW-DF2": 0.45}, "charge_with_the_Fermi_level_at_mid_gap": {"HSE06": "+1", "screened hybrid": "+1", "r²SCAN+rVV10": "+1", "rev-vdW-DF2": "+1"}, "charges_stable_within_the_gap": {"HSE06": [1, 0, -1], "screened hybrid": [1, 0, -1]}, "charge_transition_levels": [{"transition": "(+1/0)", "caution": "Some of these results are doubtful; see the notes after them.", "from_the_vacuum_eV": {"HSE06": -3.33, "screened hybrid": -3.41, "r²SCAN+rVV10": -3.36, "rev-vdW-DF2": -3.36, "r²SCAN+rVV10 with spin–orbit coupling": -3.38}, "above_the_valence_band_eV": {"HSE06": 2.77, "screened hybrid": 3.65, "r²SCAN+rVV10": 2.49, "rev-vdW-DF2": 2.23, "r²SCAN+rVV10 with spin–orbit coupling": 2.48}, "below_the_conduction_band_eV": {"HSE06": 1.23, "screened hybrid": 1.97, "r²SCAN+rVV10": 0.92, "rev-vdW-DF2": 0.82, "r²SCAN+rVV10 with spin–orbit coupling": 0.92}, "notes_on_the_results": {"caution": ["At the charge 0, r²SCAN+rVV10 has another shape or spin than HSE06, and rev-vdW-DF2 starts from that."]}}, {"transition": "(0/-1)", "from_the_vacuum_eV": {"HSE06": -2.84, "screened hybrid": -2.84, "r²SCAN+rVV10": -2.94, "rev-vdW-DF2": -2.91, "r²SCAN+rVV10 with spin–orbit coupling": -2.97}, "above_the_valence_band_eV": {"HSE06": 3.26, "screened hybrid": 4.22, "r²SCAN+rVV10": 2.91, "rev-vdW-DF2": 2.67, "r²SCAN+rVV10 with spin–orbit coupling": 2.89}, "below_the_conduction_band_eV": {"HSE06": 0.73, "screened hybrid": 1.4, "r²SCAN+rVV10": 0.5, "rev-vdW-DF2": 0.38, "r²SCAN+rVV10 with spin–orbit coupling": 0.52}, "notes_on_the_results": {"caution": ["At the charge 0, r²SCAN+rVV10 has another shape or spin than HSE06, and rev-vdW-DF2 starts from that. At the charge -1, r²SCAN+rVV10 has another shape or spin than HSE06, and rev-vdW-DF2 starts from that."]}}], "agreement_of_the_methods": "HSE06, r²SCAN+rVV10 and rev-vdW-DF2 agree on the sign of the formation energy from the elements, and span 0.19 eV, or 50% of the largest. HSE06, screened hybrid, r²SCAN+rVV10 and rev-vdW-DF2 agree on its charge at mid-gap. From the vacuum, the 4 functionals' (+1/0) levels span 0.08 eV, or 2% of HSE06's gap. From the vacuum, the 4 functionals' (0/-1) levels span 0.10 eV, or 3% of HSE06's gap.", "states": [{"charge": 1, "method": "HSE06", "net_spin_μB": 0, "structure": "One K lies 2.75 Å beyond the sheet's outer plane of atoms, in line with a site of Sn on the sheet's far side along the normal, with 4 Sn at 3.78, 3.83 (×2) and 3.85 Å. The sheet bends by 0.2 Å across the cell.", "Bader_charges_e": ["K +0.88"], "one_electron_levels_in_the_gap_eV": {"HSE06": ["3.65: empty, 47% on Sn, 29% on K, 24% on O", "3.91 (×2): empty, 64% on Sn, 26% on O, 10% on K", "3.94: empty, 66% on Sn, 29% on O, 5% on K"], "r²SCAN+rVV10 with spin–orbit coupling": ["3.15 (×2): empty", "3.33 (×6): empty"]}, "charge_correction_eV": 1.0, "nearest_atoms": ["K 0.00 0.00 3.75", "Sn 1.81 1.80 0.95", "Sn -1.81 1.88 0.96", "Sn 1.91 -1.80 0.96", "Sn -1.88 -1.88 0.97"]}, {"charge": 0, "method": "HSE06", "net_spin_μB": 1, "structure": "One K lies 2.80 Å beyond the sheet's outer plane of atoms, with 4 Sn at 3.56, 3.73 and 3.89 (×2) Å. Of the host's atoms, these have drawn apart: O–Sn from 2.22 to 3.21 Å and O–Sn from 2.22 to 3.23 Å.", "largest_moments_μB": ["Sn 0.56", "K 0.12"], "Bader_charges_e": ["K +0.82"], "one_electron_levels_in_the_gap_eV": {"HSE06": ["0.11: up, filled, 60% on Sn, 40% on O", "1.69: up, filled, 67% on Sn, 20% on O, 13% on K", "3.64 (×2): up, empty, 53% on Sn, 28% on K, 19% on O", "3.90 (×2): up, empty, 66% on Sn, 28% on O, 6% on K", "0.14: down, filled, 60% on Sn, 40% on O", "3.14: down, empty, 59% on Sn, 23% on K, 19% on O", "3.77 (×2): down, empty, 60% on Sn, 22% on O, 19% on K", "3.91: down, empty, 67% on Sn, 28% on O, 5% on K"], "r²SCAN+rVV10 with spin–orbit coupling": ["0.10: filled", "0.13: filled", "2.17: filled", "3.01: empty", "3.19: empty", "3.28: empty"]}, "nearest_atoms": ["K 0.00 0.00 3.95", "Sn 1.43 1.44 1.02", "Sn -2.01 -2.02 1.54", "Sn -2.15 1.63 1.14", "Sn 1.64 -2.14 1.14"], "next_states_found": [{"higher_by_eV": {"HSE06": 0.06}, "net_spin_μB": 1, "structure": "One K lies 2.51 Å beyond the sheet's outer plane of atoms, in line with a site of Sn on the sheet's far side along the normal, with 4 Sn at 3.63 (×2) and 3.69 (×2) Å. Of the host's atoms, these have drawn apart: O–Sn from 2.22 to 3.43 Å and O–Sn from 2.22 to 3.44 Å. The sheet bends by 0.3 Å across the cell."}, {"higher_by_eV": {"HSE06": 0.09}, "net_spin_μB": 1, "structure": "One O lies 0.77 Å along the normal and 0.56 Å sideways from a site of O, with 3 Sn at 2.10 and 2.12 (×2) Å. From it, that site's other neighbours are 1 Sn at 3.12 Å. One K lies 2.72 Å beyond the sheet's outer plane of atoms, in line with a site of Sn on the sheet's far side along the normal, with 4 Sn at 3.67, 3.73, 3.76 and 3.89 Å. The sheet bends by 0.2 Å across the cell."}]}, {"charge": -1, "method": "HSE06", "net_spin_μB": 0, "structure": "One K lies 2.84 Å beyond the sheet's outer plane of atoms, in line with a site of Sn on the sheet's far side along the normal, with 4 Sn at 3.62 (×2), 3.89 and 3.91 Å. Of the host's atoms, these have drawn apart: O–Sn from 2.22 to 3.47 Å and O–Sn from 2.22 to 3.48 Å. The sheet bends by 0.2 Å across the cell.", "Bader_charges_e": ["K +0.68"], "one_electron_levels_in_the_gap_eV": {"HSE06": ["0.07: filled, 59% on Sn, 41% on O", "0.13: filled, 60% on Sn, 40% on O", "2.44: filled, 65% on Sn, 18% on O, 17% on K", "3.42: empty, 69% on K, 24% on Sn, 6% on O", "3.73: empty, 72% on Sn, 25% on O"], "r²SCAN+rVV10 with spin–orbit coupling": ["0.01 (×2): filled", "0.05 (×2): filled", "0.15 (×4): filled", "1.99 (×2): filled", "3.22 (×2): empty", "3.35 (×4): empty"]}, "charge_correction_eV": 0.56, "nearest_atoms": ["K 0.00 0.00 4.02", "Sn -1.95 -1.93 1.67", "Sn 1.50 1.52 1.10", "Sn 1.65 -2.08 1.18", "Sn -2.11 1.66 1.18"], "next_states_found": [{"higher_by_eV": {"HSE06": 0.0}, "net_spin_μB": 0, "structure": "One O lies 0.86 Å along the normal and 0.83 Å sideways from a site of O, with 3 Sn at 2.08 (×2) and 2.19 Å. From it, that site's other neighbours are 1 Sn at 3.19 Å. One K lies 2.42 Å beyond the sheet's outer plane of atoms, with 4 Sn at 3.51, 3.53, 3.69 and 3.80 Å. Of the host's atoms, these have drawn together: Sn–Sn from 3.78 to 3.04 Å. Of the host's atoms, these have drawn apart: O–Sn from 2.22 to 2.93 Å and O–Sn from 2.22 to 2.96 Å. The sheet bends by 0.3 Å across the cell."}, {"higher_by_eV": {"HSE06": 0.07}, "net_spin_μB": 0, "structure": "One Sn lies 0.77 Å outwards and 0.80 Å sideways from a site of Sn, with 2 O at 2.23 Å, 3 Sn at 3.27 (×2) and 3.33 Å and 1 K at 3.63 Å. From it, that site's other neighbours are 2 O at 3.91 Å. One K lies 2.42 Å beyond the sheet's outer plane of atoms, in line with a site of Sn on the sheet's far side along the normal, with 4 Sn at 3.57 (×2), 3.63 and 3.92 Å. The sheet bends by 0.2 Å across the cell."}]}], "lowest_neutral_shapes_of_the_search": [{"method": "r²SCAN+rVV10, roughly, in the small cell", "above_the_lowest_eV": 0.0, "net_spin_μB": 1, "structure": "One K lies 2.67 Å beyond the sheet's outer plane of atoms, in line with a site of Sn on the sheet's far side along the normal, with 4 Sn at 3.65, 3.68, 3.71 and 3.81 Å. Of the host's atoms, these have drawn apart: O–Sn from 2.21 to 3.11 Å. The sheet bends by 0.2 Å across the cell."}, {"method": "r²SCAN+rVV10, roughly, in the small cell", "above_the_lowest_eV": 0.04, "net_spin_μB": 1, "structure": "One K lies 2.50 Å beyond the sheet's outer plane of atoms, in line with a site of Sn on the sheet's far side along the normal, with 4 Sn at 3.62 (×2), 3.64 and 3.66 Å. Of the host's atoms, these have drawn apart: O–Sn from 2.21 to 3.34 Å and O–Sn from 2.21 to 3.35 Å. The sheet bends by 0.2 Å across the cell."}, {"method": "r²SCAN+rVV10, roughly, in the small cell", "above_the_lowest_eV": 0.15, "net_spin_μB": 1, "structure": "One K lies 2.70 Å beyond the sheet's outer plane of atoms, in line with a site of Sn on the sheet's far side along the normal, with 4 Sn at 3.69 (×2) and 3.75 (×2) Å. The sheet bends by 0.2 Å across the cell."}], "run_times": ["r²SCAN+rVV10 single point in our DFT code (64 atoms): 26 s on 4 vCPUs (AMD EPYC).", "r²SCAN+rVV10 rough relaxations of the search, up to eight in turn, in our DFT code, 20 runs (65 atoms): 121 to 5,551 s each on 4 vCPUs (AMD EPYC 9755).", "relaxations with a learned potential, and not DFT (65 atoms): 3 s on one shared H100.", "r²SCAN+rVV10 single point in our DFT code, 6 runs (100 to 101 atoms): 32 to 198 s each on 16 vCPUs (AMD EPYC, AMD EPYC 9755, Intel Xeon Platinum 8375C).", "r²SCAN+rVV10 relaxation in our DFT code, 14 runs (101 atoms): 130 to 2,168 s each on 16 vCPUs (AMD EPYC 9755, Intel Xeon 6975P-C).", "HSE06 single point in our DFT code (100 atoms): 16 s on one H200.", "HSE06 relaxation in our DFT code, 18 runs (101 atoms): 13 to 56 s each on one H100.", "HSE06 search for a lower electronic state in our DFT code, 6 runs (101 atoms): 37 to 52 s each on one H100.", "r²SCAN+rVV10 search for a lower electronic state in our DFT code, 7 runs (101 atoms): 205 to 553 s each on 16 vCPUs (AMD EPYC 9755, Intel Xeon 6975P-C).", "screened hybrid single point in our DFT code (100 atoms): 31 s on one H200.", "screened hybrid single point with a search for a lower electronic state in our DFT code, 4 runs (101 atoms): 44 to 140 s each on one H100.", "rev-vdW-DF2 single point in our DFT code (100 atoms): 28 s on 16 vCPUs (AMD EPYC).", "rev-vdW-DF2 relaxation with a search for a lower electronic state in our DFT code, 4 runs (101 atoms): 181 to 432 s each on 16 vCPUs (AMD EPYC 9755, Intel Xeon 6975P-C).", "r²SCAN+rVV10 spin–orbit single point in our DFT code (100 atoms): 14 s on one H100.", "r²SCAN+rVV10 spin–orbit single point with a search for a lower electronic state in our DFT code, 4 runs (101 atoms): 12 to 129 s each on one H100."]}